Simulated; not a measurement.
{"formula": "CsRbF3", "space_group": "Cm", "property": "magnetocrystalline anisotropy and orbital moments", "method": {"name": "r²SCAN with spin–orbit coupling, by second variation with a local stand-in for r²SCAN's exchange–correlation kernel in the spins' response", "program": "dft", "known_error": "Our tests hardly cover such a crystal, and so don't give its error."}, "notes": ["These values belong to the calculated collinear order, which may well not be the real one, and another order would have others.", "Orbital moments are means over a site's atoms, within atomic spheres, in second variation, and positive where parallel to the atom's spin.", "The finest k-mesh has 360 points, with 127 empty bands and a smearing of 0.05 eV.", "The anisotropy is for 0 K, and includes the dipolar energy. We haven't tested the orbital moments against measurements.", "An element's sites are numbered as they come in the structure.", "The remaining notes are on the crystal's structure and ground state.", "Where the moments lie on non-metals, the gap in r²SCAN can be far narrower than a hybrid functional's.", "r²SCAN can choose the wrong magnetic order, or give one to a crystal that really has none."], "caution": "Some of these results are doubtful; see the notes after them.", "values": {"anisotropy_constant_MJ_per_m3": 0.012, "anisotropy_energy_meV_per_magnetic_atom": 0.0042, "easy_axis": "[1 −0.01 −0.11]", "hard_axis": "[0.59 0 1]", "direction_is_clear_of_the_known_error": false, "spin_magnetisation_T": 0.1, "orbital_moments_μB": {"spins along [1 −0.01 −0.11]": {"F2": 0.0, "F3": 0.0}, "spins along b": {"F2": 0.004, "F3": 0.003}}}, "structure": {"cell": {"a": 7.84, "b": 4.091, "c": 7.984, "beta": 119.46}, "sites": [["Cs", "2a", 0, 0, 0], ["Rb", "2a", 0.4294, 0, 0.5372], ["F", "2a", 0.2045, 0, 0.7593], ["F", "2a", 0.6372, 0, 0.3385], ["F", "2a", 0.8195, 0, 0.2399]], "relaxed_in": "r²SCAN", "starting_structure": "a calculated one from the Alexandria database"}, "ground_state": {"method": "r²SCAN", "program": "dft", "energy_above_hull_meV_per_atom": 27, "magnetic_order": "ferromagnetic", "kind_of_order_is_decided_in_this_method": false}, "notes_on_the_results": {"notes": ["These values may be far off, even in sign, since it is an insulator in which F's moment isn't that of a d shell.", "Spin–orbit coupling is added to the collinear state by second variation. In r²SCAN the spin moments within atomic spheres are F2 0.48, F3 0.48 μB. Without spin–orbit coupling, and on a rough k-mesh, the gap is about 1.5 eV.", "The easiest direction comes out as [1 −0.01 −0.11]. Spins along b cost 0.0042 meV per magnetic atom more, and along [0.59 0 1], the hardest, 0.0063. The barrier between the first two is K = 0.0119 MJ/m³, to within about 0.0051 from the k-points and their smearing. K is less than semilocal functionals usually miss by in an insulator, so which direction is easier isn't settled.", "In meV per magnetic atom, the energy along b less that along [1 −0.01 −0.11] is made of +0.0015 from spin–orbit coupling in second variation and +0.0026 from the dipolar fields of every atom's moment, an anion's too (without a sample's shape). Half the change in each element's spin–orbit energy is Cs −0.0024, Rb −0.0003, F +0.0043. That splits what two elements cause together equally between them, and would add up to the first part if second order were exact.", "The anisotropy field 2|K|/M would be 0.287 T and the hardness 1.17, but no field, magnetic hardness or energy product is given as a value, since K's sign isn't settled.", "The remaining notes are on the crystal's structure and ground state.", "The magnetic order is undecided, since the lowest states are too close to rank with confidence.", "The gap depends on the order: in r²SCAN and on the same k-points, another state, with opposed spins and no net moment, has a gap that is 0.09 eV wider."]}, "run_times": {"this_property": ["r²SCAN single point with force-theorem magnetic anisotropy, 2 runs (10 atoms, 45 k-points, spin-polarised): 68 s and 3.0 min (360-point k-mesh for the non-self-consistent bands) on 16 vCPUs (Intel Xeon).", "pymatgen, Ewald sums of magnetic dipoles: 2 s on 4 vCPUs (AMD EPYC).", "Together these used 67 vCPU-minutes."]}}